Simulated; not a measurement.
{"formula": "C14H10F3NO", "space_group": "P-1", "property": "Bader charges", "method": {"name": "r²SCAN+rVV10, with Bader's analysis of the density", "program": "our DFT code", "known_error": "In our tests on over 100 crystals, our DFT code's and VASP's mean charges of an element differed by 0.01 e in the median, and by about 0.3 e at most, in perchlorates, where our DFT code's match a calculation with all the electrons."}, "notes": ["Sites are numbered by element in the order of the structure's list, and are given only where an element's atoms differ by 0.05 e or more.", "A Bader charge is not an oxidation state: in a salt it's usually smaller, and in an alloy it also counts how the atoms share the space.", "Our own script averages the atoms' charges, and gives any maximum of the density on a bond between two like atoms of a non-metal or metalloid to those atoms.", "The remaining notes are on the crystal's structure and ground state.", "In a crystal of molecules, the gap in r²SCAN+rVV10 was typically 35 to 45% narrower than by G₀W₀ in our tests."], "values": {"mean_charges_e": {"C": 0.24, "H": 0.12, "O": -1.24, "N": -1.32, "F": -0.68}, "charges_of_unlike_sites_e": {"C1": -0.04, "C2": -0.03, "C3": -0.04, "C4": 0.35, "C5": -0.01, "C6": -0.03, "C7": -0.05, "C8": -0.02, "C9": 1.83, "C10": -0.02, "C11": -0.04, "C12": -0.01, "C13": 1.51, "C14": -0.01, "H1": 0.07, "H2": 0.1, "H3": 0.47, "H4": 0.08, "H5": 0.08, "H6": 0.06, "H7": 0.1, "H8": 0.1, "H9": 0.06, "H10": 0.1}, "mean_basin_volumes_Å3": {"C": 9.6, "H": 5.5, "O": 18.0, "N": 13.6, "F": 14.8}}, "structure": {"cell": {"a": 5.397, "b": 7.358, "c": 14.038, "alpha": 75.99, "beta": 81.54, "gamma": 89.23}, "sites": [["C", "2i", 0.0573, 0.1619, 0.3362], ["C", "2i", 0.0546, 0.7674, 0.8287], ["C", "2i", 0.1117, 0.1592, 0.2369], ["C", "2i", 0.1662, 0.7617, 0.6288], ["C", "2i", 0.1836, 0.6526, 0.2446], ["C", "2i", 0.1941, 0.6569, 0.3421], ["C", "2i", 0.277, 0.6922, 0.7935], ["C", "2i", 0.335, 0.6889, 0.694], ["C", "2i", 0.3485, 0.7411, 0.0651], ["C", "2i", 0.3777, 0.7342, 0.1703], ["C", "2i", 0.4012, 0.7396, 0.3657], ["C", "2i", 0.403, 0.1832, 0.7091], ["C", "2i", 0.4252, 0.7465, 0.4693], ["C", "2i", 0.415, 0.1837, 0.8071], ["H", "2i", 0.0094, 0.7674, 0.9063], ["H", "2i", 0.0252, 0.5857, 0.2265], ["H", "2i", 0.0458, 0.7713, 0.4959], ["H", "2i", 0.0418, 0.593, 0.3993], ["H", "2i", 0.19, 0.11, 0.3868], ["H", "2i", 0.2861, 0.1006, 0.2106], ["H", "2i", 0.2436, 0.1192, 0.69], ["H", "2i", 0.2654, 0.1194, 0.8653], ["H", "2i", 0.408, 0.6342, 0.8439], ["H", "2i", 0.5071, 0.6289, 0.6676], ["O", "2i", 0.3683, 0.2525, 0.5033], ["N", "2i", 0.2033, 0.7542, 0.5285], ["F", "2i", 0.1682, 0.8632, 0.0351], ["F", "2i", 0.2763, 0.5744, 0.0532], ["F", "2i", 0.4413, 0.2037, 0.9993]], "relaxed_in": "r²SCAN+rVV10", "starting_structure": "a measured one from the Crystallography Open Database"}, "ground_state": {"method": "r²SCAN+rVV10", "program": "our DFT code", "energy_above_hull_meV_per_atom": 246, "magnetic_order": "none"}, "notes_on_the_results": {"notes": ["The remaining notes are on the crystal's structure and ground state.", "Its volume ends 6% smaller than in the measured structure from which it began. The calculation leaves out thermal and zero-point expansion."]}, "run_times": {"this_property": ["Our DFT code, r²SCAN+rVV10 single point with Bader charges (58 atoms, 96 k-points): 56 s on 16 vCPUs (Intel Xeon)."]}}